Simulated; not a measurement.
{"formula": "Ba4CeZr3O12", "space_group": "Im-3m", "property": "refractive index and optical absorption", "method": {"name": "r²SCAN by independent particles, moved to HSE06's gap, without excitons, local fields, phonons or spin–orbit coupling", "program": "dft", "known_error": "In our tests on 54 crystals with direct gaps over 1.2 eV, it missed the refractive index measured below the gap by 3% on average, while Abbe numbers were about a quarter too high, and absorption near the edge was often only half the measured."}, "notes": ["r²SCAN misplaces the f levels of Ce, so the transitions from or to them are unreliable.", "The onsets share the error of HSE06's gap. In our three tests on gaps that end in an empty f level, HSE06 without spin–orbit coupling lay 0 to 1.1 eV above the measured optical gap.", "The remaining notes are on the crystal's structure and ground state.", "The gap in r²SCAN is typically 20 to 30% too narrow, by our tests."], "structure": {"cell": {"a": 8.531}, "sites": [["Ba", "8c", 0.25, 0.25, 0.25], ["Ce", "2a", 0, 0, 0], ["Zr", "6b", 0, 0.5, 0.5], ["O", "12d", 0.25, 0, 0.5], ["O", "12e", 0.2583, 0, 0]], "relaxed_in": "r²SCAN", "starting_structure": "a calculated one from the Alexandria database"}, "values": {"refractive_index_at_long_wavelengths": 2.01, "electronic_permittivity": 4.02, "refractive_index_at_589_nm": 2.04, "abbe_number": 37, "onset_of_direct_absorption_at_1_per_μm_eV": 4.7, "onset_above_band_gap_eV": 0.35, "onset_of_direct_absorption_at_10_per_μm_eV": 5.2, "direct_absorption_at_589_nm_per_μm": 0, "efficiency_of_an_ideal_solar_cell_0.5_μm_thick_by_direct_absorption_percent": 0.0}, "ground_state": {"method": "r²SCAN", "program": "dft", "energy_above_hull_meV_per_atom": 23, "magnetic_order": "none"}, "notes_on_the_results": {"notes": ["Every transition is moved up by 1.63 eV, which makes the least direct gap 4.35 eV, as in HSE06. That is also its band gap. The calculated cell is nearly 4 copies of a smaller one, whose bands it folds together, so the least direct gap here may be an indirect gap of that smaller cell.", "The transition across r²SCAN's least direct gap, at H in this cell's folded zone, is forbidden or nearly so: its Kane energy 2|p|²/m is under 0.01 eV. The first transition at that point whose mean Kane energy is 1 eV or more lies 2.13 eV higher.", "Direct absorption that is under 1 per μm, but can still matter in a thick piece, begins at the least direct gap of 4.35 eV.", "Up to 11 eV, the mean ε₂, smoothed by 0.1 eV, has peaks of 1.9 at 5.7 eV, 5.0 at 7.6 eV, 5.8 at 8.7 eV and 5.1 at 9.9 eV."]}, "run_times": {"this_property": ["HSE06 single point with band energies (20 atoms, 3×3×3 k-mesh, bands at 4 k-points): 82 s on 16 vCPUs (Intel Xeon).", "r²SCAN single point with independent-particle optics (20 atoms, 4×4×4 k-mesh, 192 bands, k·p interpolation between the k-points): 83 s on 4 vCPUs (Intel Xeon).", "r²SCAN single point with independent-particle optics (20 atoms, 4×4×4 k-mesh, 1 k-point for the optics, 80 empty bands): 31 s on 4 vCPUs (Intel Xeon).", "Together these used 29 vCPU-minutes."]}}